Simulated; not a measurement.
{"formula": "NH4FeMo2O8", "space_group": "Pnma", "property": "relaxed structure and formation energy", "method": {"name": "r²SCAN+U (U = 2.5 eV on Fe and 2.7 eV on Mo)", "program": "dft", "known_error": "On oxides and halides with a U in our tests, it missed measured formation enthalpies by 0.03 eV per atom and volumes by 1% on average. Its competing phases and elements may have used any of our builds. Put on one zero, their energies agreed within 0.13 meV per atom in nine of ten, but about one magnetic run in fifty ended in another state."}, "notes": ["The hull is built from a list of measured and predicted phases of these elements, in the same method. Most of those were relaxed by a learned potential and then loosely by DFT, which in a few left the potential's cell as it was.", "The energies of the metals with a U, and of O₂, F₂ and Cl₂, each have a shift that is fitted to measured formation enthalpies.", "The formation energy leaves out zero-point energy, which matters with so much hydrogen, and in our tests those of compounds rich in N–H bonds lay 0.06 to 0.19 eV per atom below their measured enthalpies.", "A label such as H1 counts that element's sites, in the structure's order.", "Our list of phases has no other structure of this formula, so none was compared.", "In our tests on oxides, the gap in r²SCAN with a U missed measured ones by 0.5 eV on average, and was about as often too wide as too narrow.", "r²SCAN+U can choose the wrong magnetic order, or give one to a crystal that really has none."], "values": {"formation_energy_eV_per_atom": -1.452, "energy_above_hull_meV_per_atom": 44, "band_gap_eV": 2.85, "gap_is_direct": true, "least_direct_gap_eV": 2.85, "density_g_per_cm3": 3.56, "volume_Å3_per_atom": 11.49, "magnetic_order": "antiferromagnetic", "kind_of_order_is_decided_in_this_method": true, "net_moment_μB_per_formula_unit": 0.0, "dimensions_of_bonding": 3, "is_polar": false, "nearest_neighbours_Å": {"N–H": 1.02, "Mo–O": 1.71, "Fe–O": 1.99}, "neighbours": {"N": "4 H (2 at 1.02 and 2 at 1.03 Å)", "H1": "1 N at 1.03 Å, facing 2 O at 2.26 Å (N–H···O 138°)", "H2": "1 N at 1.03 Å, facing 2 O at 2.18 Å (N–H···O 139°)", "H3": "1 N at 1.02 Å, facing 1 O at 2.21 Å (N–H···O 138°)", "Fe": "6 O (2 at 1.99, 2 at 2.00 and 2 at 2.03 Å) [FeO₆ octahedron, angles 85 to 93°]", "Mo1 and Mo2": "4 O at 1.71 to 1.80 Å [MoO₄ tetrahedron, angles 105 to 113°]", "O1 and O3": "1 Mo at 1.71 to 1.72 Å", "O2, O4, O5 and O6": "1 Mo at 1.76 to 1.80 Å and 1 Fe at 1.99 to 2.03 Å (Mo–O–Fe 141 to 159°)"}, "shortest_distances_of_other_pairs_Å": {"Fe–Mo": 3.61}, "lowest_mixture_of_other_formulas": [{"formula": "H2O", "space_group": "Cmc2_1", "share_of_atoms": 0.312, "formation_energy_eV_per_atom": -1.094, "structure_is_from": "the Materials Project"}, {"formula": "MoO2", "space_group": "P4_2/mnm", "share_of_atoms": 0.281, "formation_energy_eV_per_atom": -2.052, "structure_is_from": "the Materials Project"}, {"formula": "Fe2Mo3O12", "space_group": "Pbcn", "share_of_atoms": 0.177, "formation_energy_eV_per_atom": -1.854, "structure_is_from": "the Materials Project"}, {"formula": "FeO(OH)", "space_group": "Pnma", "share_of_atoms": 0.167, "formation_energy_eV_per_atom": -1.488, "structure_is_from": "the Materials Project"}, {"formula": "N2", "share_of_atoms": 0.062}], "energy_above_that_mixture_meV_per_atom": 44}, "measured": ["Measured at an unlisted temperature: a = 14.782 Å, b = 5.677 Å and c = 8.765 Å (Wu et al., Acta Crystallographica E, 2003; COD 2202302). The relaxed volume is the same. In the measured cell, the relaxed fractional coordinates put every atom but H within 0.03 Å of its measured place, and every H within 0.23 Å. A measured place of H is often rough, above all where it was found with X-rays, which hardly see H and put it too near the atom that it is bonded to.", "Measured: volume 11.49 Å³/atom (293 K, diffraction)."], "structure": {"cell": {"a": 14.794, "b": 5.671, "c": 8.77}, "sites": [["N", "4c", 0.1178, 0.25, 0.0388], ["H", "4c", 0.0717, 0.25, 0.1263], ["H", "4c", 0.1815, 0.25, 0.085], ["H", "8d", 0.109, 0.1027, 0.9727], ["Fe", "4c", 0.3835, 0.25, 0.1893], ["Mo", "4c", 0.2203, 0.25, 0.4993], ["Mo", "4c", 0.4659, 0.25, 0.7924], ["O", "4c", 0.1354, 0.25, 0.3673], ["O", "4c", 0.3244, 0.25, 0.3926], ["O", "4c", 0.3648, 0.25, 0.6961], ["O", "4c", 0.4486, 0.25, 0.9913], ["O", "8d", 0.0306, 0.501, 0.7694], ["O", "8d", 0.204, 0.5111, 0.6103]], "relaxed_in": "r²SCAN+U (U = 2.5 eV on Fe and 2.7 eV on Mo)", "before_relaxation": {"source": "a measured one from the Crystallography Open Database", "space_group": "Pnma", "cell": {"a": 14.782, "b": 5.677, "c": 8.765}, "sites": [["N", "4c", 0.1176, 0.25, 0.0398], ["H", "4c", 0.0696, 0.25, 0.1044], ["H", "4c", 0.1714, 0.25, 0.0657], ["H", "8d", 0.1096, 0.1321, 0.9726], ["Fe", "4c", 0.383, 0.25, 0.1905], ["Mo", "4c", 0.2186, 0.25, 0.4983], ["Mo", "4c", 0.4671, 0.25, 0.7938], ["O", "4c", 0.1336, 0.25, 0.3674], ["O", "4c", 0.3225, 0.25, 0.3922], ["O", "4c", 0.3664, 0.25, 0.6968], ["O", "4c", 0.449, 0.25, 0.9921], ["O", "8d", 0.0314, 0.5006, 0.7685], ["O", "8d", 0.2033, 0.5097, 0.6099]]}}, "notes_on_the_results": {"notes": ["DFT reaches this structure both by itself and after a learned potential has taken the relaxation's first steps. No distortion of lower symmetry was looked for, except any that an order of spins or orbitals brings, so the crystal may be unstable against one.", "Through its 6 O, Fe shares corners with 6 Mo. Through its 4 O, each Mo shares corners with 3 Fe. That count leaves out N.", "The formation energy is relative to N₂ molecules, H₂ molecules, Fe's fitted energy, Mo's fitted energy and O₂'s fitted energy.", "The relaxed crystal is itself among the listed phases, one from the Materials Project, and the Materials Project or the COD lists a sample in its space group.", "Occupations of the d shells' natural orbitals, out of 1 for each spin, with U = 2.5 eV on Fe and 2.7 eV on Mo: Fe, majority 0.99 × 4, 0.98 and minority 0.23 × 2, 0.09 × 2, 0.08; Mo1, majority 0.41, 0.40 × 3, 0.38 and minority 0.41, 0.40 × 2, 0.38 × 2; Mo2, majority 0.41, 0.40 × 2, 0.39, 0.38 and minority 0.41 × 2, 0.40, 0.39, 0.37.", "The band gap is direct, at a point near k = (0, 0.3, 0). Here k is in the reciprocal axes of the conventional cell."]}, "run_times": {"relaxation_and_ground_state": ["The learned potential PET-OMat, first guess at the structure, which DFT may not use (64 atoms): 27 s on 4 vCPUs (AMD EPYC).", "r²SCAN+U single point, 16 runs (spin-polarised): from 8 s (64 atoms, 12 k-points, light settings) to 87 s (128 atoms, 12 k-points, light settings) on 16 vCPUs, summing to 6.7 min.", "r²SCAN+U single point (64 atoms, 12 k-points, light settings): 18 s on 4 vCPUs (Intel Xeon).", "r²SCAN+U relaxation, 6 runs (64 atoms, spin-polarised): from 28 s (60 k-points, 2 steps) to 2.4 min (60 k-points, 3 steps) on 16 vCPUs, summing to 7.2 min.", "r²SCAN+U single point with band energies, 2 runs (64 atoms, 60 k-points, spin-polarised): 66 s (bands at 37 k-points) and 68 s (bands at 29 k-points) on 16 vCPUs (AMD EPYC).", "Together these used 4.4 vCPU-hours."]}}